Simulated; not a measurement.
{"formula": "MgRh2PdB", "space_group": "P4/mmm", "property": "magnetic ground state among collinear orders", "method": {"name": "r²SCAN", "program": "dft", "known_error": "On metals with no moment on V to Ni or in an f shell in our tests, it told rightly whether a magnet has a net moment or is an antiferromagnet in 4 of 7, gave moments to 7 of 18 that have no magnetic order, and made weak magnets' moments several times too large. Its competing phases and elements may have used any of our builds. Put on one zero, their energies agreed within 0.13 meV per atom in nine of ten, but about one magnetic run in fifty ended in another state."}, "notes": ["The moments are spins alone, and a site's is that within a sphere whose radius is about 0.4 of its atom's shortest bond."], "caution": "Some of these results are doubtful; see the notes after them.", "structure": {"cell": {"a": 4.085, "c": 4.124}, "sites": [["Mg", "1a", 0, 0, 0], ["Rh", "2e", 0, 0.5, 0.5], ["Pd", "1c", 0.5, 0.5, 0], ["B", "1d", 0.5, 0.5, 0.5]], "relaxed_in": "r²SCAN", "starting_structure": "a calculated one from the Alexandria database"}, "values": {"magnetic_order": "ferromagnetic", "kind_of_order_is_decided_in_this_method": false, "net_moment_μB_per_formula_unit": 0.67, "magnetisation_T": 0.11, "site_moments_μB": {"Rh": 0.25, "Pd": 0.14}, "spin_polarisation_at_fermi_level_percent": -45, "list_of_orders": [{"order": "parallel spins", "energy_meV_per_magnetic_atom": 0}, {"order": "no moments", "energy_meV_per_magnetic_atom": 4.1}]}, "ground_state": {"method": "r²SCAN", "program": "dft", "energy_above_hull_meV_per_atom": 90}, "notes_on_the_results": {"notes": ["By their coarse meshes of k-points, the list's energies can be several meV off.", "The polarisation is averaged over about 0.1 eV, and is negative since it favours the minority spin.", "The magnetic order is undecided, since the lowest states are too close to rank with confidence. One of them has no moments, and the values are for another. DFT often gives a metal weak moments that the real one lacks, so this one's may not be real.", "This is the lowest state found from seven collinear starts. The list's distances and energies, per Rh or Pd atom, are from rougher runs with fewer k-points, on the structure relaxed from parallel spins. With the two compared states relaxed and with the full k-points, the best other state lies 3.1 meV per Rh or Pd atom higher."]}}